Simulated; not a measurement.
{"formula": "C10H14Cu2I2N4Se2", "space_group": "P2_1/c", "property": "spin–orbit splittings at the band edges", "method": {"name": "r²SCAN with spin–orbit coupling", "program": "dft", "known_error": "In our tests on 11 semiconductors with no atom heavier than tellurium, r²SCAN's split-off energies were typically 5% under the measured ones (in Carrier and Wei, arXiv:cond-mat/0403409), while its gaps are usually too narrow, and its spin splittings have had only one test against measurement (Sakano et al., arXiv:1205.3005)."}, "notes": ["The bands, and so the gap, were made self-consistent with spin–orbit coupling, with no atom moved.", "The crystal has an inversion, which with time reversal keeps every level twofold, so no band's spins are split.", "Coordinates of k are in the reciprocal axes of the conventional cell.", "The remaining notes are on the crystal's structure and ground state.", "r²SCAN binds monovalent Cu in halides too weakly against divalent Cu and the metal, by 0.3 to 0.5 eV for each Cu atom in our tests against measurement. So it makes the real CuCl, CuBr and CuI unstable, and halides with less Cu too stable.", "r²SCAN+rVV10 puts Cu's and Ag's filled d levels too high, so such a compound's gap is typically 0.6 to 1.1 eV too narrow, and can close."], "structure": {"cell": {"a": 9.788, "b": 10.547, "c": 7.909, "beta": 102.94}, "sites": [["Cu", "4e", 0.0642, 0.1213, 0.0348], ["C", "4e", 0.0485, 0.5316, 0.9493], ["C", "4e", 0.2384, 0.1262, 0.4576], ["C", "4e", 0.295, 0.5443, 0.1259], ["C", "4e", 0.4098, 0.0313, 0.6495], ["C", "4e", 0.4634, 0.2432, 0.5334], ["N", "4e", 0.1905, 0.0152, 0.5072], ["N", "4e", 0.3733, 0.1358, 0.5443], ["H", "4e", 0.0135, 0.5117, 0.8108], ["H", "4e", 0.0518, 0.634, 0.9702], ["H", "4e", 0.2768, 0.634, 0.182], ["H", "4e", 0.4188, 0.171, 0.0765], ["H", "4e", 0.4331, 0.7234, 0.8864], ["H", "4e", 0.4719, 0.243, 0.8996], ["H", "4e", 0.5136, 0.0214, 0.7307], ["Se", "4e", 0.1381, 0.2454, 0.3057], ["I", "4e", 0.209, 0.591, 0.5619]], "relaxed_in": "r²SCAN+rVV10", "starting_structure": "a measured one from the Crystallography Open Database"}, "values": {"r²SCAN_gap_without_the_coupling_eV": 2.59, "r²SCAN_gap_with_the_coupling_eV": 2.51, "valence_top_at": "zone-boundary point k = (0.5, 0, 0)", "conduction_bottom_at": "near k = (0.25, 0, 0.08)", "valence_spin_splitting_meV": 0, "valence_spin_splitting_coefficient_α_eV_Å": 0, "conduction_spin_splitting_meV": 0, "conduction_spin_splitting_coefficient_α_eV_Å": 0}, "ground_state": {"method": "r²SCAN+rVV10", "program": "dft", "energy_above_hull_meV_per_atom": 210, "magnetic_order": "none"}, "notes_on_the_results": {"notes": ["Without the coupling, neither edge is a threefold level that lies clear of the other bands, so no split-off energy is given."]}, "run_times": {"this_property": ["r²SCAN single point, 2 runs (68 atoms): 11 s (12 k-points) and 23 s (48 k-points) on 16 vCPUs (AMD EPYC).", "r²SCAN single point with band energies, 3 runs (68 atoms, 12 k-points): from 15 s (bands at 17 k-points) to 41 s (bands at 63 k-points) on 16 vCPUs (AMD EPYC), summing to 75 s.", "r²SCAN+SOC single point with band energies (68 atoms, 12 k-points, with a search for the band edges over many further k-points): 47 s on 16 vCPUs (AMD EPYC).", "Together these used 42 vCPU-minutes."]}}